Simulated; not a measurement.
{"formula": "Na3PaHf2Se6", "space_group": "C2/m", "property": "relaxed structure and formation energy", "method": {"name": "r²SCAN", "program": "dft", "known_error": "On compounds of Pa to Cm in our tests, with or without rVV10, it missed over 50 measured formation enthalpies by 0.07 to 0.08 eV per atom and 147 volumes by 2.2% on average. Its competing phases and elements may have used any of our builds. Put on one zero, their energies agreed within 0.13 meV per atom in nine of ten, but about one magnetic run in fifty ended in another state."}, "notes": ["A learned potential took the relaxation's first steps, and DFT finished it. No distortion of lower symmetry was looked for, except any that an order of spins or orbitals brings, so the crystal may be unstable against one.", "The values with spin–orbit coupling rest on a further run, with no atom moved and the spins started along c. All the others leave it out. With Pa to Cm we haven't tested the coupling's effect on the formation energy against measurement, and it can differ much between functionals and between programs.", "The hull is built from a list of measured and predicted phases of these elements, in the same method. Most of those were relaxed by a learned potential and then loosely by DFT, which in a few left the potential's cell as it was.", "In our tests the cohesive energies of 22 transition metals missed by 0.4 eV per atom on average, and a compound carries its elements' errors in proportion.", "In our tests the cohesive energies of Th to Cm missed by up to 1 eV per atom.", "The states at the Fermi level are averaged over about 0.1 eV.", "A label such as Na1 counts that element's sites, in the structure's order.", "Our list of phases has no other structure of this formula, so none was compared.", "Few compounds of Pa have been made, so a missing competing phase is likelier than usual.", "A partly filled 5f shell has several states in r²SCAN, and a calculation can end in one that is up to 0.1 eV per atom above the lowest, with another gap and another ranking of the magnetic orders. In our tests, r²SCAN's volumes for metals with moments on uranium, plutonium or americium ran from 6% too small to 15% too large.", "Protactinium has no stable isotope, so this crystal is radioactive.", "DFT can miss strong correlation in the 5f bands of protactinium, so the real states at the Fermi level may be quite different.", "r²SCAN can give a metal moments that are too large, or that the real one lacks, and can choose the wrong order."], "caution": "Some of these results are doubtful; see the notes after them.", "values": {"formation_energy_eV_per_atom": -1.456, "energy_above_hull_meV_per_atom": 65, "cohesive_energy_eV_per_atom": 4.58, "band_gap_eV": 0.0, "states_at_fermi_level_per_eV_per_atom": 0.32, "unenhanced_sommerfeld_coefficient_mJ_per_K2_per_mol_of_atoms": 0.76, "density_g_per_cm3": 6.69, "volume_Å3_per_atom": 23.37, "magnetic_order": "antiferromagnetic", "kind_of_order_is_decided_in_this_method": true, "net_moment_μB_per_formula_unit": 0.0, "formation_energy_with_spin_orbit_eV_per_atom": -1.453, "band_gap_with_spin_orbit_eV": 0.0, "states_at_fermi_level_with_spin_orbit_per_eV_per_atom": 0.38, "dimensions_of_bonding": 3, "is_polar": false, "nearest_neighbours_Å": {"Hf–Se": 2.72, "Na–Se": 2.87, "Pa–Se": 2.87}, "neighbours": {"Na1": "6 Se (2 at 2.87 and 4 at 3.01 Å) [NaSe₆ octahedron, angles 80 to 100°]", "Na2": "6 Se (2 at 2.90, 2 at 2.96 and 2 at 3.01 Å) [NaSe₆ octahedron, angles 80 to 100°]", "Pa": "6 Se (4 at 2.87 and 2 at 2.88 Å) [PaSe₆ octahedron]", "Hf": "6 Se (2 at 2.72, 2 at 2.74 and 2 at 2.75 Å) [HfSe₆ octahedron, angles 87 to 96°]", "Se1": "2 Hf at 2.72 Å, 3 Na (1 at 2.87 and 2 at 2.96 Å) and 1 Pa at 2.88 Å", "Se2": "2 Hf at 2.74 and 2.75 Å, 1 Pa at 2.87 Å and 3 Na (1 at 2.90 and 2 at 3.01 Å)"}, "shortest_distances_of_other_pairs_Å": {"Na–Na": 3.82, "Hf–Hf": 3.83, "Pa–Hf": 3.87}, "lowest_mixture_of_other_formulas": [{"formula": "Na2PaSe3", "space_group": "C2/m", "share_of_atoms": 0.5, "formation_energy_eV_per_atom": -1.61, "structure_is_from": "OQMD"}, {"formula": "HfSe", "space_group": "P-6m2", "share_of_atoms": 0.25, "formation_energy_eV_per_atom": -1.331, "structure_is_by_analogy": true}, {"formula": "Na2HfSe3", "space_group": "C2/m", "share_of_atoms": 0.25, "formation_energy_eV_per_atom": -1.535, "structure_is_by_analogy": true}], "energy_above_that_mixture_meV_per_atom": 65}, "structure": {"cell": {"a": 6.723, "b": 11.711, "c": 7.481, "beta": 107.74}, "sites": [["Na", "2a", 0, 0, 0], ["Na", "4g", 0, 0.3368, 0], ["Pa", "2d", 0, 0.5, 0.5], ["Hf", "4h", 0, 0.1636, 0.5], ["Se", "4i", 0.228, 0, 0.7318], ["Se", "8j", 0.2507, 0.3245, 0.7285]], "relaxed_in": "r²SCAN", "before_relaxation": {"source": "a calculated one from the Alexandria database", "space_group": "C2/m", "cell": {"a": 6.702, "b": 11.625, "c": 7.587, "beta": 107.2}, "sites": [["Na", "2a", 0, 0, 0], ["Na", "4g", 0, 0.3371, 0], ["Pa", "2d", 0, 0.5, 0.5], ["Hf", "4h", 0, 0.1675, 0.5], ["Se", "4i", 0.2289, 0, 0.7274], ["Se", "8j", 0.2497, 0.3267, 0.7284]]}}, "notes_on_the_results": {"notes": ["Through its 6 Se, each Na shares edges with 6 Na, 2 Pa and 4 Hf, and corners with 2 Pa and 4 Hf. Through its 6 Se, Pa shares edges with 6 Na and 6 Hf, and corners with 6 Na. Through its 6 Se, Hf shares edges with 6 Na, 3 Pa and 3 Hf, and corners with 6 Na.", "The formation energy is relative to bcc Na, tetragonal Pa, hcp Hf and trigonal Se.", "The moments on protactinium are the spins alone, without the orbital moment, which opposes the spin and is usually as large or larger. The real moments on protactinium, and their order, may be quite different, and in many such metals they vanish."]}, "run_times": {"relaxation_and_ground_state": ["The learned potential PET-MAD, first guess at the structure, which DFT may not use (12 atoms): 10 s on 4 vCPUs (AMD EPYC).", "r²SCAN single point (12 atoms, 40 k-points, spin-polarised): 24 s on 4 vCPUs (Intel Xeon).", "r²SCAN single point, 13 runs: from 9 s (12 atoms, 180 k-points, spin-polarised, light settings) to 2.8 min (24 atoms, 180 k-points, spin-polarised) on 16 vCPUs, summing to 11 min.", "r²SCAN relaxation, 3 runs (spin-polarised): from 23 s (12 atoms, 180 k-points, 5 steps) to 66 s (24 atoms, 75 k-points, 6 steps) on 16 vCPUs, summing to 2.1 min.", "r²SCAN single point with band energies (24 atoms, 180 k-points, bands at 133 k-points, spin-polarised): 3.2 min on 16 vCPUs (Intel Xeon).", "r²SCAN single point with density of states (24 atoms, 45 k-points, 360-point k-mesh for the density of states, spin-polarised): 2.3 min on 16 vCPUs (Intel Xeon).", "r²SCAN+SOC single point with density of states (24 atoms, 45 k-points, 360-point k-mesh for the density of states): 7.5 min on 16 vCPUs (Intel Xeon).", "Together these used 6.9 vCPU-hours."]}}